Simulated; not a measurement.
{"formula": "Sr2Ag2Zn3", "space_group": "C2/m", "property": "orbital make-up of the electronic states", "method": {"name": "r²SCAN, with Löwdin's projections of the states", "program": "our DFT code", "known_error": "In our tests on 61 crystals, our DFT code and VASP agreed within 0.05 eV on a centre and 1 point on a share nine times in ten, but another choice of orbitals often changes a share by 10 to 60% of itself, and typically moves a centre by 0.1 eV, or by 0.3 for an early metal's d and 0.7 for a metal's p."}, "notes": ["Our DFT code projects the states on free atoms' orbitals, made orthogonal by Löwdin's method, and our own script averages over energy, so counts and shares are approximate.", "A shell's centre is the mean energy of the middle 80% of its filled states, over all its element's atoms, and its marks are the means around their 10% and 90% points. Its count includes its share of the bonds, so a formally empty shell has one too.", "In our tests against measurement (in arXiv:1505.05245 and arXiv:2007.11150), r²SCAN put the d states of Zn and Cd 1.6 to 3.2 eV too high.", "Energies are from the Fermi level, and states are counted down to −12 eV, or −17 for Zn 3d. A shell may have gaps between its marks, so its centre is a mean and needn't be a level. Weight in a distant band can pull a mark far out, and the centre too.", "Densities of states are of both spins, and are converged to about 5%, except beside narrow peaks and in dips. Those at the Fermi level are averaged over about 0.1 eV, so beside a steep edge they take in its tail.", "The empty d shell of Sr is projected on for the shares, and not for the counts.", "The d shell of Sr is wide enough to take in part of the neighbours' states, so its weight at the Fermi level can be too high."], "caution": "Some of these results are doubtful; see the notes after them.", "values": {"filled_shells": {"Ag 4d": {"electrons_per_atom": 9.9, "centre_eV": -5.08, "lower_mark_eV": -5.9, "upper_mark_eV": -4.5}, "Zn 3d": {"electrons_per_atom": 10.0, "centre_eV": -7.51, "lower_mark_eV": -8.0, "upper_mark_eV": -7.0}}, "states_at_the_fermi_level_per_eV_per_atom": 0.53, "mean_states_per_eV_per_atom_in_ranges_from_the_fermi_level": {"−1.5 to 0 eV": 0.38, "−0.3 to 0 eV": 0.49, "0 to 0.3 eV": 0.55, "0 to 1.5 eV": 0.56}, "shares_at_the_fermi_level_percent": {"Sr 4d": 40, "Ag 4d": 2, "Zn 3d": 1, "the rest": 57}, "states_at_the_fermi_level_per_eV_per_atom_of_its_element": {"Sr 4d": 0.75, "Ag 4d": 0.038, "Zn 3d": 0.007}}, "structure": {"cell": {"a": 11.286, "b": 4.562, "c": 6.996, "beta": 105.99}, "sites": [["Sr", "4i", 0.3215, 0, 0.2767], ["Ag", "4i", 0.4087, 0, 0.8073], ["Zn", "2a", 0, 0, 0], ["Zn", "4i", 0.052, 0, 0.3679]], "relaxed_in": "r²SCAN", "starting_structure": "a calculated one from the Alexandria database"}, "ground_state": {"method": "r²SCAN", "program": "our DFT code", "energy_above_hull_meV_per_atom": 38, "magnetic_order": "none"}, "notes_on_the_results": {"notes": ["Within 1.5 eV of the Fermi level the density of states, per eV and atom and averaged over about 0.1 eV, is highest (0.67) at +0.95 eV. Within 1.5 eV of the Fermi level it is lowest (0.30) at the lower end of that range.", "The rest of the states lies in shells that aren't named, such as most elements' outer s, or in no orbital, as between the atoms. At the Fermi level it is so large that the named shells are a poor description. Most metals' empty p shells aren't projected on, so their neighbours' counts and shares take in part of that weight."]}, "run_times": {"this_property": ["Our DFT code, r²SCAN single point with density of states, 2 runs (7 atoms, 486 k-points, 2,560-point k-mesh for the density of states): 43 to 45 s each on 16 vCPUs (AMD EPYC).", "Of these, the runs added for the analysis of the shells (methods run: r²SCAN) used 11 vCPU-minutes.", "Of these, the runs added for the analysis of the Fermi level (methods run: r²SCAN) used 12 vCPU-minutes.", "A calculation may also rest on runs that weren't added for it."]}}